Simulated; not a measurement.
{"conductor": "Rh (fcc)", "boundary": "Σ19 (532)[-111] symmetric tilt boundary", "disorientation_deg": 46.8, "series": ["The resistance of grain boundaries in Rh (fcc): symmetric tilt about [-111]", "The resistance of the Σ19 (532)[-111] symmetric tilt boundary in cubic conductors"], "method": "Landauer transmission at zero bias between two semi-infinite perfect crystals, from plane-wave PAW DFT in our DFT code, in r²SCAN, PBEsol and LAK (the meta-GGA of Lebeda, Aschebrock and Kümmel), all on one structure. The junction's potential comes from a slab of 158 atoms, with about 15 Å or more of each crystal, k-points that span 38 Å or more, a Gaussian smearing of 0.1 eV and no search for lower electronic states. The program then solved that slab again with Fermi–Dirac occupations at 300 K, on k-points that it chose for an error of 1% in the resistance (134 inequivalent ones in r²SCAN, where the table of runs counts the first run's). Each crystal's potential comes from a bulk run of its own. The plane waves fade out smoothly around 450 eV in r²SCAN, 360 eV in PBEsol and 570 eV in LAK. The conductance per area, G, is averaged over the electrons' energies at 300 K, with the atoms at rest, and is summed over 360 inequivalent k-points in r²SCAN, which the program refined. With G₁ and G₂ the perfect crystals' ballistic conductances, the specific resistance is 1/G − (1/G₁ + 1/G₂)/2, a formula that takes the arriving electrons' directions to be randomised. 1 fΩ m² is 10⁻¹⁵ Ω m².", "structure_found_by": "The clean boundary is flat, ordered and at 0 K. 523 trials on interatomic potentials, ranked by the learned potential PET-MAD, proposed its forms. r²SCAN relaxed the best in a periodic bicrystal, whose boundaries are about 12 Å apart, and this is the lowest that ended soundly, or the simplest that ties with it. It was then set between two perfect crystals at r²SCAN's lattice, which were held at the offset of that bicrystal's grains, and r²SCAN relaxed the 19 Å between them again, in a slab with about 7 Å or more of each.", "tests": "On 15 ordered grain boundaries in 11 conductors, 25 Å of each crystal in the slab changed the resistance by at most 0.5%. Relaxing a region about 10 Å thicker around each of those boundaries changed its resistance by at most 2%. As a second code, SIESTA with TBtrans repeated 200 of our smaller ordered boundaries in PBEsol, on the same structures and by the same formula. Of those, 95 had a guest, and 183 were drawn at random. It gave no result on 2 more. Our DFT code's whole resistance differed from SIESTA's by a median 1.3%, and by at most 20%.", "lab_check": "This method missed its lab check. As a share of what measured polycrystals show for each boundary crossed, which is itself uncertain by up to twofold, the median resistance of clean coincidence boundaries was about 90% in Al, 20% in Cu and 20% in Ni. Against less certain measurements it was about 50% in Au and 80% in Mo. Aluminium's coherent twin resisted 9 times as much as in its one measurement, in each of two programs. Earlier studies by this method missed too, as real boundaries in bulk metals resisted more than the calculated ones.", "results": {"r²SCAN": {"specific_resistance_fOhm_m2": 0.437, "conductance_per_fOhm_m2": 1.15, "perfect_crystal's_ballistic_conductance_per_fOhm_m2": 2.31, "percent_of_channels_reflected": 50.2, "program's_estimate_of_the_k_sum's_error_in_the_conductance_percent": 0.9}, "PBEsol": {"specific_resistance_fOhm_m2": 0.445, "conductance_per_fOhm_m2": 1.136, "perfect_crystal's_ballistic_conductance_per_fOhm_m2": 2.3, "percent_of_channels_reflected": 50.5, "program's_estimate_of_the_k_sum's_error_in_the_conductance_percent": 0.9}, "LAK": {"specific_resistance_fOhm_m2": 0.425, "conductance_per_fOhm_m2": 1.17, "perfect_crystal's_ballistic_conductance_per_fOhm_m2": 2.33, "percent_of_channels_reflected": 49.8, "program's_estimate_of_the_k_sum's_error_in_the_conductance_percent": 0.8}}, "range_across_methods_as_percent_of_their_mean": 4.5, "resistivity_that_one_such_boundary_across_a_line_every_10_nm_would_add_uOhm_cm": {"r²SCAN": 4.37, "PBEsol": 4.45, "LAK": 4.25}, "copper_calculated_likewise": {"boundary": "Σ19 (532)[-111] symmetric tilt boundary", "specific_resistance_fOhm_m2": {"r²SCAN": 0.162, "PBEsol": 0.161, "LAK": 0.167}, "this_boundary's_over_that": {"r²SCAN": 2.7, "PBEsol": 2.8, "LAK": 2.5}}, "the_boundary": {"about": "In r²SCAN, for the clean boundary in the periodic bicrystal. A bond joins atoms within 3.24 Å. An atom is disturbed if its neighbours lie, as a root mean square, over a tenth of the shortest bond from their places in either grain.", "lattice_constants_A": [3.801, 3.801, 3.801], "energy_J_m2": 1.379, "excess_volume_A3_per_A2": 0.26, "repeat's_area_A2": 44.5, "the_boundary's_plane_is": "a glide plane", "disturbed_atoms_per_nm2": 35.9, "net_bonds_missing_per_nm2": 22.5, "shortest_distances_A": {"bicrystal": {"Rh–Rh": 2.48}, "bulk": {"Rh–Rh": 2.69}}}, "its_electrons": {"method": "r²SCAN", "percent_reflected_at_0.15_eV_below_the_Fermi_level_at_it_and_0.15_eV_above": [51, 50, 50], "least_and_most_Bader_charge_e": {"between_the_crystals": {"Rh": [-0.02, 0.02]}, "in_the_lower_crystal": {"Rh": 0.0}}}, "structure": {"repeat_in_the_plane_A": [[6.5829, 0.0, 0.0], [-2.1943, 6.7633, 0.0]], "lower_crystal": {"fills_the_heights_below_A": 2.906, "vectors_A": [[6.5829, 0.0, 0.0], [-2.1943, 6.7633, 0.0], [0.0, -2.6697, 0.3083]], "atoms_A": [["Rh", 1.646, 0.0, 6.143]]}, "atoms_between_A": [["Rh", 1.64, 6.412, 3.055], ["Rh", 1.643, 3.738, 3.376], ["Rh", 1.641, 1.075, 3.679], ["Rh", -0.555, 5.165, 3.987], ["Rh", -0.552, 2.498, 4.298], ["Rh", 3.836, 6.594, 4.593], ["Rh", 3.835, 3.918, 4.909], ["Rh", 3.833, 1.246, 5.222], ["Rh", 1.642, 5.345, 5.522], ["Rh", 1.638, 2.681, 5.845], ["Rh", 1.645, 0.013, 6.149], ["Rh", -0.555, 4.1, 6.45], ["Rh", 6.028, 1.423, 6.76], ["Rh", 3.837, 5.531, 7.051], ["Rh", 3.833, 2.85, 7.361], ["Rh", 3.845, 0.173, 7.692], ["Rh", 1.639, 4.286, 7.999], ["Rh", 1.643, 1.598, 8.31], ["Rh", -0.537, 5.71, 8.59], ["Rh", -0.549, 3.011, 8.913], ["Rh", 6.052, 0.358, 9.241], ["Rh", 3.825, 4.471, 9.493], ["Rh", 3.828, 1.761, 9.82], ["Rh", 1.666, 5.897, 10.237], ["Rh", 1.671, 3.2, 10.423], ["Rh", 1.684, 0.588, 10.872], ["Rh", -0.588, 4.664, 10.963], ["Rh", 5.89, 1.768, 11.432], ["Rh", 3.883, 6.012, 11.737], ["Rh", 3.909, 3.388, 11.792], ["Rh", 0.618, 3.388, 12.78], ["Rh", 0.591, 6.012, 12.835], ["Rh", 2.599, 1.768, 13.141], ["Rh", 2.704, 4.664, 13.61], ["Rh", 4.976, 0.588, 13.701], ["Rh", 4.963, 3.2, 14.149], ["Rh", -1.625, 5.897, 14.335], ["Rh", 0.537, 1.761, 14.753], ["Rh", 0.534, 4.471, 15.08], ["Rh", 2.761, 0.358, 15.332], ["Rh", 2.743, 3.011, 15.66], ["Rh", 2.754, 5.71, 15.982], ["Rh", 4.935, 1.598, 16.263], ["Rh", 4.931, 4.286, 16.574], ["Rh", 0.553, 0.173, 16.881], ["Rh", 0.542, 2.85, 17.212], ["Rh", 0.546, 5.531, 17.522], ["Rh", 2.736, 1.423, 17.813], ["Rh", 2.736, 4.1, 18.123], ["Rh", 4.936, 0.013, 18.423], ["Rh", 4.93, 2.681, 18.727], ["Rh", -1.65, 5.345, 19.05], ["Rh", 0.542, 1.246, 19.35], ["Rh", 0.543, 3.918, 19.664], ["Rh", 0.544, 6.594, 19.98], ["Rh", 2.74, 2.498, 20.275], ["Rh", 2.737, 5.165, 20.585], ["Rh", 4.932, 1.075, 20.894], ["Rh", 4.935, 3.738, 21.197], ["Rh", -1.651, 6.412, 21.517]], "upper_crystal": {"fills_the_heights_above_A": 21.666, "vectors_A": [[-6.5829, 0.0, 0.0], [2.1943, -6.7633, 0.0], [0.0, 2.6697, 0.3083]], "atoms_A": [["Rh", 4.937, 0.0, 18.429]]}}, "run_times": ["r²SCAN relaxation between two leads, in our DFT code (106 atoms): 12 s on one H200.", "r²SCAN transmission in our DFT code (158 atoms): 475 s on one H200.", "PBEsol transmission in our DFT code (158 atoms): 367 s on one H200.", "LAK transmission in our DFT code (158 atoms): 908 s on one H200."]}